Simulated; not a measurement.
{"step": "TiF4* + H* → TiF3* + HF*", "face": "TiN(100)", "about": "Part of a network of reactions for the thermal atomic layer deposition of TiN on itself. The slab was cut from the crystal at rev-vdW-DF2's lattice (a = 4.230 Å), and is 6.4 Å thick, with its lowest 50% of atoms held and N and Ti outermost. In rev-vdW-DF2 it had the lowest surface energy of 6 endings with the film's own formula, of 6 low-index faces that aren't polar, each in its smallest cell. In rev-vdW-DF2's tests of this slab with Cl, CO and an adatom, a finer k-mesh than the energies' moved an energy of adsorption by up to 0.03 eV (1.4%), a wider cell (where the site was the same) by 0.010 eV (0.5%), and more held layers by 0.12 eV (6.2%), where the percentages are of those energies' mean size. Its low work function can bring the program's warning of density in the vacuum, but 7.5 Å more vacuum moved the energies of NH₃, NH₂ and Br by under 0.001 eV (0.1% of their binding). Vibrations are taken on a rigid slab, so by the reduced mass the stretch of a bond to one of its N, other than H's, can be a quarter or more too low.", "method": "Plane-wave PAW DFT in our DFT code. rev-vdW-DF2 made the structures and vibrations, from starts that learned potentials proposed, and r²SCAN+rVV10, optB88-vdW and RPBE are single points on those structures. optB88-vdW is close kin to rev-vdW-DF2, so their agreement shows little, and RPBE has no dispersion, so it binds large fragments too weakly. A star marks what is adsorbed. Each fragment is alone in its cell on a clean face, where a film that grows is crowded and rough. Energies are electronic, with no zero-point energy unless they say so. The slab is Ti48N48, with its lowest 48 atoms held, in a cell of 1.07 nm² by 22.5 Å, with a dipole correction. Its k-mesh is 2×2 shifted for structures and 3×3 for energies, which are extrapolated from a Gaussian smearing of 0.2 eV. Each energy had a search for lower electronic states. rev-vdW-DF2's also tested for a magnet, and the other methods have spin only where it found one. Wavenumbers are with the slab held still, so by the reduced mass the stretch of a bond to one of its atoms is too low, by up to about half where that atom is much the lighter. Reactants and products are each at their lowest found, and apart, from runs that aren't among those timed here. For a metal complex that any cycle doses, a whole silane, H2, O2, O3 and N2O, that is only among the forms in which it lands from the gas. Atoms count as bonded within 1.22 times the sum of their covalent radii plus 0.1 Å, and hollows of different stacking aren't told apart.", "search": "The learned potential PET-MAD began 18 scans and 40 guesses with the bonds half made, and refined the lowest, which it also tried at 24 other places. Another learned potential climbed from 32 copies of the lowest tops. DFT tried 2 of the lowest paths, and a lower one may exist. Moves between sites and conformers are taken to be faster than the step. One calculator jumped between all these structures, which is the likely cause of any warning on its trajectory's energy.", "known_errors": ["Against 15 barriers of small molecules on Ru, Rh, Ir and NiAl, derived from measurements (three are those of functionals that match molecular beams, one of them RPBE), the mean absolute error was 0.41 eV (46% of the mean size) in rev-vdW-DF2, 0.50 (55%) in r²SCAN+rVV10, 0.35 (39%) in optB88-vdW and 0.16 (18%) in RPBE. On average rev-vdW-DF2 put the 7 from the gas 0.56 eV (77%) too low, the 5 splittings on the surface 0.29 eV (31%) too low and the 3 recombinations 0.28 eV (22%) too high. In rev-vdW-DF2, 29 differences between them of over 0.2 eV (0.87 on average) were 58% off, and 86% had the right sign. So rev-vdW-DF2 missed our pass mark (0.2 eV and 25%, with differences under 50% off and 85% right in sign). RPBE met it. Trends between faces are barely tested. No measured case had a halogen, a precursor or a large ligand, or was on Mo or a silicide.", "In all 26 whole reactions that were checked against tabulated enthalpies (of metal halides, carbonyls and RuO₄), all four methods put the way from the gaseous precursor to the film too far uphill, by a mean 1.6 to 1.9 eV a molecule (47% to 57% of the mean size). Their spread doesn't show this error, and how it's shared among the steps is unknown.", "A random 162 steps were searched again on PET-MAD alone, about three times as hard and from another seed. In rev-vdW-DF2 its top was over 0.1 eV lower (about 14% of a typical barrier) in 24, and that much higher in 11. Only 10 of the lower ones were converged saddles that lead to the products, and those were at most 0.5 eV lower.", "As a test of the program alone, VASP made r²SCAN+rVV10 single points on the same structures for 1099 steps of smaller fragments without spin. Its barriers differed from our DFT code's by a mean 0.004 eV (0.6% of their mean size), and by at most 0.03."], "outcome": "The top is a saddle that was converged on DFT's forces, with a negative curvature along its mode. DFT relaxations from its two sides gave the structures before and after it. Those could stop at 0.05 eV/Å, so either may be a shelf and no true minimum.", "top_above_the_reactants_eV": {"rev-vdW-DF2": 2.13, "r²SCAN+rVV10": 2.53, "optB88-vdW": 2.28, "RPBE": 1.95, "range": "0.58 eV, 26% of their mean size (0.40 eV without RPBE)"}, "rates": {"about": "By transition-state theory, at kT/h over the highest in free energy of the top and the two sides, with no tunnelling, diffusion or count of equivalent paths. Where two fragments meet, a constant is per site, and is to be multiplied by both coverages. The adsorbate's atoms vibrate harmonically on a rigid slab, with imaginary modes and those under 50 cm⁻¹ raised to that, which understates the entropy of what is loosely bound.", "°C": [200, 300, 400], "forward": {"rev-vdW-DF2_zero_point_change_to_the_top_eV": 0.08, "rev-vdW-DF2_prefactor_over_the_top_at_300_°C_per_s": "3.4e+13", "log10_rate_constant_per_s": {"rev-vdW-DF2": [-10.0, -5.9, -3.0], "r²SCAN+rVV10": [-14.3, -9.4, -6.0], "optB88-vdW": [-11.6, -7.2, -4.1], "RPBE": [-8.1, -4.3, -1.7], "range": [6.2, 5.1, 4.3], "range_without_RPBE": [4.3, 3.5, 3.0]}}}, "in_rev-vdW-DF2": {"apart": {"TiF4*": "Ti to 1 N and 4 Ti; F to 1 Ti (×4)", "H*": "H to 1 Ti", "TiF3*": "Ti to 1 N and 4 Ti; F to 1 Ti (×3)"}, "along_the_path": {"before": {"eV_against_the_top_on_the_structures_mesh": -1.86, "parting_Ti1–F2_Å": 1.96, "forming_F2–H6_Å": 2.24, "bonded": "Ti to 1 N and 4 Ti; F to 1 Ti (×4); H to 1 N"}, "top": {"eV_against_the_top_on_the_structures_mesh": 0.0, "parting_Ti1–F2_Å": 3.72, "forming_F2–H6_Å": 0.99, "bonded": "Ti to 1 N and 4 Ti; F to 1 Ti (×3)"}, "after": {"eV_against_the_top_on_the_structures_mesh": -0.08, "parting_Ti1–F2_Å": 4.5, "forming_F2–H6_Å": 1.04, "bonded": "Ti to 1 N and 4 Ti; F to 1 Ti (×4)"}}, "at_the_top": {"bonds_to_the_slab_Å": {"Ti1–N(s)": [1.93], "Ti1–Ti(s)": [2.63, 2.97, 2.98, 3.38], "F3–Ti(s)": [2.22], "F4–Ti(s)": [2.24], "F5–Ti(s)": [2.19]}, "own_bonds_Å": {"Ti1–F3": 1.9, "Ti1–F4": 1.9, "Ti1–F5": 1.88, "F2–H6": 0.99}, "bader_charge_e": -0.46, "bader_charges_e": {"Ti1": 1.83, "F2": -0.76, "F3": -0.73, "F4": -0.74, "F5": -0.71, "H6": 0.65}, "work_function_eV": {"clean": 3.17, "with_it": 3.9}, "d_band_centre_of_the_bonded_atoms_when_clean_eV": 0.79, "largest_move_of_a_slab_atom_Å": 0.13, "wavenumbers_cm-1": "67i 86 106 116 135 160 172 189 199 221 229 330 486 562 565 799 893 2754", "structure_Å": "Ti1 0.00 0.00 1.90; F2 -2.99 -2.15 2.41; F3 -0.07 -1.89 2.12; F4 -0.86 1.68 2.15; F5 1.83 0.38 2.13; H6 -2.48 -2.39 1.60; Ti(s) -2.63 -0.49 -0.17; Ti(s) 0.02 -2.23 -0.07; Ti(s) -0.87 2.07 -0.06; Ti(s) 1.72 0.36 -0.06; N(s) -0.46 -0.09 0.03"}}, "notes": ["HF* has no energy, as it relaxed to F* + H*."], "doubts": ["Some of these results are doubtful; see the notes after them."], "notes_on_the_results": {"doubts": ["No minimum was found for HF on this face, so the barrier leaves out the products. With HF as a gas they lie 2.60 eV above the reactants in rev-vdW-DF2, and 0.47 eV above this top, so freeing it takes at least that much more."]}, "run_times": ["a search for a fragment's poses with the learned potential PET-MAD (101 atoms): 1,019 s on 16 vCPUs (AMD EPYC).", "a search for a step's saddles with the learned potential PET-MAD (102 atoms): 1,099 s on 16 vCPUs (AMD EPYC).", "rev-vdW-DF2 search for a saddle and its ends in our DFT code, with the learned potential PET-MAD choosing the steps (102 atoms): 687 s on 16 vCPUs (AMD EPYC).", "rev-vdW-DF2 relaxation of a slab in our DFT code (96 atoms): 72 s on 16 vCPUs (Intel Xeon).", "rev-vdW-DF2 single point on a slab in our DFT code, with a search for lower electronic states, 3 runs (96 to 102 atoms): 50 to 347 s each on 16 vCPUs (AMD EPYC, Intel Xeon).", "r²SCAN+rVV10 single point on a slab in our DFT code, with a search for lower electronic states, 2 runs (96 to 102 atoms): 131 to 259 s each on 16 vCPUs (AMD EPYC, Intel Xeon).", "optB88-vdW single point on a slab in our DFT code, with a search for lower electronic states, 2 runs (96 to 102 atoms): 84 to 105 s each on 16 vCPUs (AMD EPYC, Intel Xeon).", "RPBE single point on a slab in our DFT code, with a search for lower electronic states, 2 runs (96 to 102 atoms): 38 to 47 s each on 16 vCPUs (AMD EPYC, Intel Xeon).", "searches for saddles and their ends with a learned potential, and not DFT (102 atoms): 31 s on one shared H100.", "rev-vdW-DF2 force constants of an adsorbate by finite differences in our DFT code (102 atoms): 609 s on 16 vCPUs (Intel Xeon)."]}